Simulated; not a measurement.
{"reaction": "Zr(NMe2)3(OiPr) → Zr(NMe2)3 + OiPr", "what": "Loss of OiPr from tris(dimethylamido)(isopropoxo)zirconium as a radical, in the gas", "ligands": {"NMe2": "dimethylamido", "OiPr": "isopropoxo"}, "about": "Each species is calculated as one uncharged molecule in vacuum, in its lowest form found, whatever its form in a real solid, liquid or vapour. Molecules are chosen to fill series, and some have never been made.", "series": ["Loss of OiPr from M(NMe2)3(OiPr) as a radical, in the gas", "Loss of X from Zr(NMe2)3X as a radical, in the gas", "Loss of OiPr from Zr(OiPr)Z3 as a radical, in the gas", "Loss of OiPr from Zr(OiPr)ₙ(NMe2)₄₋ₙ as a radical, in the gas"], "method": {"program": "The DFT code, in Gaussian basis sets, with all electrons and scalar relativity (X2C).", "structures": "Shapes, conformers and spins were searched with the learned potential OrbMol-v2. The lowest few of each spin were then relaxed in PBE0-D3(BJ), which also gave the harmonic vibrations. That used x2c-TZVPPall on C and H, and the energies' basis on other atoms.", "energies": "Single points on those structures, each with a search for lower electronic states, in x2c-TZVPPall (quadruple zeta from K on) with added diffuse functions, and with no counterpoise correction. Open shells are unrestricted, and so is a singlet where that lowers it. Each species has the spin that is lowest in ωB97M-V, which is the main method. ωB97M(2) is a double hybrid. Its second-order term can fail badly for a partly filled d shell, above all in the first row.", "CCSD(T)": "On restricted Hartree–Fock orbitals, in x2c-TZVPPall, plus MP2's change on going to x2c-QZVPPall with added diffuse functions. Hf to Hg instead have cc-pwCVTZ-PP and cc-pwCVQZ-PP, with core potentials. The valence is correlated, with any shells just under it, and the rest is frozen. It isn't extrapolated to a complete basis.", "thermal_terms": "An ideal gas at 1 bar, of rigid rotors with PBE0-D3(BJ)'s unscaled harmonic vibrations. The entropy of modes under about 100 cm⁻¹ is damped by Grimme's formula. Only one conformer counts, so entropies and free energies of floppy molecules are rough. All the methods share these terms, and the spin–orbit shift.", "charges_and_bond_orders": "Intrinsic charges and spin populations come from the DFT code's own form of intrinsic atomic orbitals, and bond orders are Wiberg–Mayer indices in similar orbitals.", "spin_orbit_coupling": "Its shift is that of self-consistent two-component PBE0, in a triple-zeta basis with spin–orbit core potentials on heavy atoms. A light degenerate radical has its first-order lowering instead, and a free F, Cl or Br atom has its hydride's shift plus that lowering (an atom's from the DFT code's built-in PBE atom)."}, "check_against_measurements": "This reaction counts as unchecked, as the check had too few cases like it. On 30 measured transition metals' bond enthalpies (nearly all to F, Cl or methyl, and none of them to Zr or Hf), ωB97M-V is off by a mean of 18 kJ/mol (4.8%), and passes the marks that were set beforehand.", "check_of_the_search": "Of 139 random reactions that were searched again, with 2.5 times the effort and other random starts, 0 of 263 species and 2 of 32 saddles came out over 4 kJ/mol lower. The largest fall in a barrier was 41 kJ/mol (13%). The reaction enthalpies moved by a mean of 0.1 kJ/mol (0.04%). That leaves out 1 whose repeat hadn't ended.", "products_less_reactants": {"enthalpy_at_298_K_kJ_per_mol": {"ωB97M-V": 492.2, "PBE0-D3(BJ)": 469.4, "r²SCAN-D4": 464.5, "ωB97M(2)": 494.8, "CCSD(T)": 496.7}, "agreement": "The 5 values agree on its sign. They span 32 kJ/mol, or 7% of ωB97M-V's.", "its_parts_kJ_per_mol": {"ωB97M-V electronic energy": 501.1, "spin–orbit shift": -0.1, "PBE0-D3(BJ) zero-point energy": -8.0, "heating to 298 K": -0.9}, "PBE0-D3(BJ)_entropy_at_298_K_J_per_mol_K": 169, "ωB97M-V_Gibbs_energy_at_1_bar_kJ_per_mol": {"298 K": 442, "500 K": 404, "700 K": 366}, "D3(BJ)_dispersion's_part_of_PBE0's_value_kJ_per_mol": 18.0}, "the_broken_bond_in_PBE0-D3(BJ)": {"ligand": "OiPr", "distances_Å": {"Zr–O": 1.945}, "bond_order": 0.92, "relaxed_force_constant_N_per_m": 325, "ligand's_intrinsic_charge_e": -0.41, "ligand's_Bader_charge_e": -0.67, "electronic_energy_to_part_the_unrelaxed_fragments_kJ_per_mol": 508, "their_relaxation_afterwards_kJ_per_mol": {"the rest": -25, "the ligand": -5}}, "ceilings_on_the_rate": {"method": "A rough ceiling, as no path was searched: the equilibrium constant, times the rate at which the two products would rejoin if every collision of hard spheres 5 Å across did so, and at most kT/h. A barrier to rejoining, a change of spin or the need to line up makes the real rate lower, perhaps by powers of ten. It's the forward rate alone, in the high-pressure limit, so a small molecule at a reactor's pressure can be far slower, and a surface far faster. The rates aren't checked against measurements, and an error of 10 kJ/mol changes one 8-fold at 300 °C. The methods share their entropies, whose error can be tenfold too, and isn't in the spread.", "200 °C": {"log10_of_the_rate_per_s": {"ωB97M-V": -35.4, "PBE0-D3(BJ)": -32.9, "r²SCAN-D4": -32.4, "ωB97M(2)": -35.7, "CCSD(T)": -35.9}, "spread_across_methods_in_powers_of_ten": 3.6, "in_ωB97M-V": {"set_by": "the products' parting", "ΔH_kJ_per_mol": 490, "log10_of_the_prefactor_of_exp(−ΔH/RT)_per_s": 18.7}}, "300 °C": {"log10_of_the_rate_per_s": {"ωB97M-V": -25.9, "PBE0-D3(BJ)": -23.8, "r²SCAN-D4": -23.3, "ωB97M(2)": -26.1, "CCSD(T)": -26.3}, "spread_across_methods_in_powers_of_ten": 2.9, "in_ωB97M-V": {"set_by": "the products' parting", "ΔH_kJ_per_mol": 489, "log10_of_the_prefactor_of_exp(−ΔH/RT)_per_s": 18.7}}, "400 °C": {"log10_of_the_rate_per_s": {"ωB97M-V": -19.1, "PBE0-D3(BJ)": -17.4, "r²SCAN-D4": -17.0, "ωB97M(2)": -19.3, "CCSD(T)": -19.5}, "spread_across_methods_in_powers_of_ten": 2.5, "in_ωB97M-V": {"set_by": "the products' parting", "ΔH_kJ_per_mol": 488, "log10_of_the_prefactor_of_exp(−ΔH/RT)_per_s": 18.7}}}, "species": [{"species": "Zr(NMe2)3(OiPr)", "name": "tris(dimethylamido)(isopropoxo)zirconium", "formula": "C9H25N3OZr", "spin": "singlet", "starts_relaxed": {"by the learned potential": 40, "by DFT, until clearly higher": 2}, "in_PBE0-D3(BJ)": {"bonds_to_the_centre": [{"ligand": "NMe2", "count": 3, "distances_Å": {"Zr–N": 2.047}, "bond_order": 0.95, "relaxed_force_constant_N_per_m": 281, "ligand's_intrinsic_charge_e": -0.34}, {"ligand": "OiPr", "count": 1, "distances_Å": {"Zr–O": 1.945}, "bond_order": 0.92, "relaxed_force_constant_N_per_m": 325, "ligand's_intrinsic_charge_e": -0.41}], "angles_degrees": {"N–Zr–N": [107, 108], "N–Zr–O": [111, 112]}, "centre's_charge_e": {"intrinsic": 1.43, "Bader": 2.45}, "dipole_moment_D": 0.45, "highest_filled_level_eV": -5.86, "orbital_gap_eV": 5.56, "zero_point_energy_kJ_per_mol": 895.3, "entropy_at_298_K_J_per_mol_K": 657, "strongest_harmonic_infrared_bands_[cm⁻¹,km/mol]": [[545, 220], [984, 388], [1215, 582], [2962, 711], [2996, 295]], "atoms_Å": "Zr 0.000 0.000 0.000; C -2.513 -1.652 0.172; N -1.426 -1.290 -0.703; C -1.573 -1.848 -2.021; H -2.570 -2.739 0.326; H -2.392 -1.191 1.159; H -3.487 -1.325 -0.220; H -0.747 -1.538 -2.663; H -2.511 -1.529 -2.500; H -1.584 -2.948 -1.997; C 0.339 1.610 -2.473; N 1.055 0.711 -1.602; C 2.431 0.549 -1.985; H 0.782 2.617 -2.488; H -0.703 1.724 -2.152; H 0.316 1.245 -3.511; H 2.940 -0.129 -1.297; H 2.974 1.506 -1.982; H 2.525 0.131 -2.998; C 1.414 -2.479 1.401; N 1.315 -1.067 1.145; C 2.254 -0.297 1.922; H 0.680 -3.026 0.807; H 1.238 -2.717 2.461; H 2.411 -2.868 1.146; H 2.110 -0.434 3.004; H 2.149 0.775 1.717; H 3.295 -0.568 1.691; C -0.091 3.070 2.609; C -1.173 2.639 1.636; C -1.443 3.702 0.585; O -0.815 1.440 1.023; H 0.839 3.270 2.070; H -0.380 3.978 3.142; H 0.098 2.284 3.341; H -2.100 2.468 2.202; H -1.768 4.637 1.045; H -2.221 3.368 -0.103; H -0.534 3.897 0.009"}}, {"species": "Zr(NMe2)3", "name": "tris(dimethylamido)zirconium", "formula": "C6H18N3Zr", "spin": "doublet", "⟨S²⟩_in_ωB97M-V": 0.752, "starts_relaxed": {"by the learned potential": 32, "by DFT, until clearly higher": 1}, "in_PBE0-D3(BJ)": {"bonds_to_the_centre": [{"ligand": "NMe2", "count": 3, "distances_Å": {"Zr–N": 2.038}, "bond_order": 1.01, "relaxed_force_constant_N_per_m": 280, "ligand's_intrinsic_charge_e": -0.32}], "angles_degrees": {"N–Zr–N": [120]}, "centre's_charge_e": {"intrinsic": 0.97, "Bader": 1.82}, "centre's_intrinsic_spin_population": 1.06, "dipole_moment_D": 0.15, "highest_filled_level_eV": -3.89, "orbital_gap_eV": 3.01, "zero_point_energy_kJ_per_mol": 639.4, "entropy_at_298_K_J_per_mol_K": 526, "strongest_harmonic_infrared_bands_[cm⁻¹,km/mol]": [[549, 135], [982, 383], [1288, 153], [2968, 727], [3006, 228]], "atoms_Å": "Zr 0.000 0.000 0.000; C 1.768 2.464 -0.883; N 0.737 1.900 -0.054; C 0.171 2.877 0.843; H 2.158 1.722 -1.584; H 1.389 3.305 -1.481; H 2.613 2.841 -0.289; H 0.935 3.313 1.503; H -0.584 2.424 1.495; H -0.311 3.705 0.303; C -2.217 -1.719 1.071; N -1.838 -0.353 0.808; C -2.877 0.574 1.168; H -1.401 -2.409 0.830; H -3.095 -2.025 0.484; H -2.457 -1.877 2.132; H -3.108 0.536 2.243; H -2.591 1.600 0.924; H -3.810 0.362 0.627; C 2.380 -1.300 -1.291; N 0.989 -1.499 -0.965; C 0.509 -2.780 -1.409; H 2.557 -1.315 -2.376; H 3.017 -2.074 -0.840; H 2.740 -0.338 -0.911; H -0.555 -2.899 -1.192; H 0.632 -2.901 -2.495; H 1.046 -3.610 -0.926"}}, {"species": "OiPr", "name": "isopropoxyl radical", "formula": "C3H7O", "smiles": "CC(C)[O]", "spin": "doublet", "⟨S²⟩_in_ωB97M-V": 0.754}], "run_times": ["search over shapes, conformers and spins, with the learned potential OrbMol-v2, 3 runs (11 to 39 atoms): 14 to 443 s each on 4 vCPUs (AMD EPYC).", "PBE0-D3(BJ) relaxations and vibrations, in the DFT code, 2 runs (28 to 39 atoms): 262 to 1,129 s each on 16 vCPUs (AMD EPYC).", "single points in four functionals, with PBE0's charges and bond orders, in the DFT code, 2 runs (28 to 39 atoms): 202 to 379 s each on 16 vCPUs (AMD EPYC).", "PBE0-D3(BJ) relaxations and vibrations, in the DFT code (11 atoms): 35 s on 4 vCPUs (AMD EPYC).", "single points in four functionals, with PBE0's charges and bond orders, in the DFT code (11 atoms): 49 s on 4 vCPUs (AMD EPYC).", "PBE0 single points without and with spin–orbit coupling, in the DFT code (39 atoms): 46 s on 16 vCPUs (AMD EPYC).", "CCSD(T) in a triple-zeta basis, and MP2 in a quadruple-zeta one, in the DFT code, 2 runs (28 to 39 atoms): 91 to 113 s each on one H200.", "PBE0 single points without and with spin–orbit coupling, in the DFT code (28 atoms): 133 s on 8 vCPUs (AMD EPYC).", "PBE0 single points without and with spin–orbit coupling, in the DFT code (11 atoms): 33 s on 4 vCPUs (AMD EPYC).", "CCSD(T) in a triple-zeta basis, and MP2 in a quadruple-zeta one, in the DFT code (11 atoms): 95 s on 8 vCPUs (AMD EPYC).", "PBE0-D3(BJ) single points of the two unrelaxed fragments, in the DFT code (28 atoms): 31 s on 16 vCPUs (AMD EPYC)."]}